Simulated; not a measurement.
{"material": "amorphous SiO₂/largely crystalline HfO₂ with an oxide layer of 50% Rb and 50% Zr", "family": "dipole layers between amorphous silica and largely crystalline hafnia", "design": {"dopant": "Rb", "codopant": "Zr", "share": 50}, "added_cations_1e14_per_cm2": {"Rb": 3.63, "Zr": 3.63}, "method": "Learned potentials made this structure. NEP89 quenched the two films, and PET-MAD relaxed them, and then, with every mass set to 25 u, melted the middle of the stack at 5000 K, held it at 3200 K for 4.5 ps, cooled it to 1400 K in 9 ps and then to 100 K, and relaxed it. r²SCAN at 500 eV (PAW, Γ point, dipole correction) then relaxed it for up to 12 steps, towards 0.12 eV/Å. Atoms tagged 0 stayed where the potentials put them, and those tagged 2 moved as one body. The undoped stacks' and crystalline oxides' values were calculated beforehand in the DFT code, with the same PAW files. A threshold shift is the vacuum step of a blank, which is the same stack with a layer of HfO₂, less this stack's.", "check_against_measurements": "This method missed its check: for six elements, differences between mean shifts were 0.32 V off, where 0.25 was allowed and predicting no change gives 0.44. That supports a large change's direction, and not its size. The other quantities are unchecked. No measured shift was compared for Rb. No measured shift was compared for Zr.", "limits": "There is no silicon channel, gate metal or fixed charge, and the layer was put at the interface by hand. The potentials have no explicit long-range electrostatics. PET-MAD's energies favour large dipoles more than r²SCAN's do, so it probably exaggerates differences between layers. The slab's free faces can set its gap. The melt's height is fixed by an assumed volume for each oxide, which the added thickness mostly repeats.", "note": "This is one small glass. Its step scatters from glass to glass by 0.6 to 1.2 V, depending on the layer, so only the mean of many is a prediction. A state's shares are as the DFT code divides it among the atoms, and another division would give other shares.", "zero_of_the_shifts": "The blank only adds HfO₂ to HfO₂, which should shift nothing, yet its vacuum step lies 0.26 ± 0.05 V from that of the stack with no layer, for an unknown cause. So the zero of these shifts is unsure by about that much, and those from the blank were mostly more negative than the measured ones.", "threshold_shift_of_all_cells_V": {"mean": -1.13, "standard_error": 0.084, "cells": 127, "mean_from_the_stack_with_no_layer": -0.869}, "r2SCAN": {"vacuum_step_hafnia_less_silica_eV": -1.768, "slab_gap_eV": 2.266, "highest_filled_state_shares": {"O": 0.94, "Si": 0.05, "Hf": 0.0, "Rb": 0.01, "Zr": 0.0}, "lowest_empty_state_shares": {"O": 0.43, "Si": 0.0, "Hf": 0.53, "Rb": 0.0, "Zr": 0.04}, "threshold_shift_V": -0.072, "largest_force_left_eV_per_angstrom": 0.187, "dopants": {"Rb": {"effective_coordination_number": 6.03, "oxygen_bond_angstrom": 2.932, "share_of_its_oxygens_on_Si": 0.54, "share_of_its_oxygens_on_Hf": 0.54}, "Zr": {"effective_coordination_number": 5.12, "oxygen_bond_angstrom": 2.076, "share_of_its_oxygens_on_Si": 0.45, "share_of_its_oxygens_on_Hf": 0.6}}, "Si_O_Si_bridges": 43, "oxygens_on_one_Si": 10, "O_O_bonds": 0}, "structure_from_the_learned_potentials": {"cell_angstrom": [10.5, 10.5, 29.0], "elements": "O Si O Si O O Si Si O Si O Si O O O O Si O O O O Si Si O O O Si O O O O O Si O O O O Si O O O O Si O O Si Si Si O O O Si O O Si O O O O O O Si Si O O O O O Si Si Si Si O Hf O O Hf O O O Hf Hf O O O Hf O Hf O Hf O O Hf O O O O Hf O O O O O Hf Hf O O Hf Hf O O Hf Hf O Hf O O Hf O O O O O O O O Hf O Hf O Hf O O O O O O Hf O O O Hf Hf Hf Rb Rb Zr O Rb Rb O Zr O O O Zr O O Zr O O O", "tags": "001110000111110001010111100110010101011101101011111100110110000000000011112222222112121111212222121111112121222222222121111222211122121211112111111111111111111111", "positions_angstrom": [[10.264, 2.8, 5.318], [2.263, 7.018, 6.863], [7.215, 6.341, 12.406], [7.686, 0.598, 11.846], [3.662, 6.288, 10.791], [3.798, 2.827, 8.108], [10.419, 5.594, 7.358], [8.931, 3.667, 5.827], [3.517, 6.931, 5.86], [7.305, 6.711, 14.0], [4.99, 1.329, 9.994], [3.712, 2.192, 9.613], [8.535, 1.941, 12.223], [2.432, 1.153, 9.889], [2.628, 7.058, 8.443], [5.298, 7.05, 7.683], [6.586, 6.3, 8.276], [6.006, 2.898, 14.192], [7.691, 7.498, 8.341], [2.059, 4.752, 12.189], [1.378, 5.684, 6.679], [5.21, 4.329, 14.186], [6.333, 1.301, 14.309], [9.211, 2.534, 9.836], [0.626, 10.159, 11.058], [4.754, 1.205, 6.166], [3.985, 2.627, 6.503], [6.377, 0.656, 12.812], [10.105, 7.944, 12.517], [5.816, 10.239, 8.137], [1.142, 0.468, 5.948], [8.818, 6.224, 10.384], [9.658, 3.0, 8.388], [4.626, 4.614, 12.705], [2.437, 2.69, 5.955], [7.723, 0.808, 15.036], [10.167, 6.987, 8.135], [7.383, 5.651, 10.97], [3.606, 3.501, 10.561], [7.348, 0.495, 10.292], [7.506, 3.908, 5.041], [5.505, 9.163, 10.59], [5.855, 10.427, 9.767], [3.308, 9.922, 7.258], [9.879, 4.13, 11.883], [5.055, 7.336, 6.096], [1.741, 10.165, 9.826], [9.039, 7.37, 9.211], [6.297, 5.865, 9.806], [8.777, 9.946, 12.297], [9.33, 8.737, 9.971], [3.502, 4.812, 11.519], [1.452, 8.335, 6.355], [1.031, 9.946, 8.355], [2.561, 7.275, 10.033], [2.713, 8.913, 10.225], [5.306, 8.948, 5.873], [1.145, 6.874, 10.668], [7.401, 4.045, 11.129], [5.923, 6.235, 5.231], [10.247, 4.506, 8.54], [1.723, 9.815, 6.933], [6.281, 4.722, 5.802], [6.855, 5.044, 7.291], [4.933, 3.802, 5.874], [8.547, 2.899, 7.21], [9.44, 5.187, 6.137], [0.447, 2.175, 7.803], [0.943, 2.064, 6.234], [4.836, 10.209, 6.831], [9.908, 9.117, 11.413], [8.76, 3.199, 11.246], [0.13, 0.752, 17.868], [1.837, 7.429, 16.205], [0.66, 6.446, 23.896], [0.655, 8.887, 23.957], [9.409, 2.499, 23.535], [2.406, 6.495, 21.937], [4.155, 6.444, 23.894], [2.407, 1.247, 21.953], [2.406, 7.741, 23.526], [4.766, 1.325, 19.072], [8.546, 6.223, 14.906], [9.406, 9.22, 22.144], [7.023, 7.57, 19.311], [5.909, 2.499, 23.535], [5.587, 10.219, 18.176], [1.688, 10.222, 18.655], [9.453, 8.005, 18.69], [2.73, 6.561, 19.715], [5.903, 6.499, 21.936], [4.262, 4.395, 15.487], [0.659, 5.082, 22.419], [2.407, 3.965, 22.138], [7.658, 8.888, 23.959], [0.657, 3.644, 23.954], [7.557, 10.21, 20.314], [9.406, 7.743, 23.528], [8.535, 8.766, 16.314], [0.559, 8.146, 14.953], [8.842, 5.405, 17.609], [4.064, 5.052, 20.272], [2.941, 1.331, 18.407], [9.092, 0.69, 19.378], [4.157, 10.334, 22.435], [0.477, 5.44, 14.174], [9.41, 6.495, 21.94], [10.366, 7.765, 20.289], [7.658, 10.335, 22.438], [5.908, 3.97, 22.14], [7.658, 1.202, 23.912], [2.407, 2.497, 23.535], [0.657, 10.334, 22.436], [9.411, 3.965, 22.136], [7.66, 5.082, 22.417], [0.66, 1.2, 23.912], [4.155, 8.886, 23.956], [7.683, 3.786, 18.29], [4.158, 1.2, 23.911], [4.282, 10.358, 20.359], [1.714, 8.288, 19.587], [6.067, 5.734, 14.587], [2.113, 9.197, 17.103], [5.908, 9.224, 22.148], [7.66, 3.644, 23.95], [5.908, 1.251, 21.953], [5.906, 7.742, 23.526], [0.8, 5.86, 16.863], [5.854, 9.087, 19.897], [10.23, 0.279, 14.794], [4.157, 5.081, 22.419], [2.406, 9.22, 22.144], [7.492, 4.923, 20.225], [9.408, 1.246, 21.954], [8.969, 2.612, 19.272], [7.655, 6.447, 23.89], [0.77, 5.923, 20.176], [4.774, 6.214, 16.399], [5.945, 2.788, 18.649], [3.541, 7.224, 15.244], [4.156, 3.642, 23.951], [9.446, 1.465, 16.211], [5.849, 5.907, 19.791], [8.0, 7.172, 17.531], [4.524, 8.644, 12.896], [2.813, 1.703, 15.647], [0.367, 5.828, 12.266], [8.295, 3.18, 16.469], [1.098, 3.535, 18.794], [1.002, 2.042, 12.678], [0.279, 2.949, 15.854], [9.992, 4.84, 15.795], [4.492, 7.62, 19.945], [5.315, 0.442, 15.249], [7.219, 8.313, 14.111], [9.417, 8.994, 14.438], [0.243, 10.146, 20.231], [6.123, 7.858, 16.706], [6.736, 9.862, 16.402], [8.06, 0.488, 17.62], [3.301, 6.343, 17.786], [6.198, 5.458, 17.843]]}, "structure_after_r2SCAN": {"cell_angstrom": [10.5, 10.5, 29.0], "elements": "O Si O Si O O Si Si O Si O Si O O O O Si O O O O Si Si O O O Si O O O O O Si O O O O Si O O O O Si O O Si Si Si O O O Si O O Si O O O O O O Si Si O O O O O Si Si Si Si O Hf O O Hf O O O Hf Hf O O O Hf O Hf O Hf O O Hf O O O O Hf O O O O O Hf Hf O O Hf Hf O O Hf Hf O Hf O O Hf O O O O O O O O Hf O Hf O Hf O O O O O O Hf O O O Hf Hf Hf Rb Rb Zr O Rb Rb O Zr O O O Zr O O Zr O O O", "tags": "001110000111110001010111100110010101011101101011111100110110000000000011112222222112121111212222121111112121222222222121111222211122121211112111111111111111111111", "positions_angstrom": [[10.264, 2.8, 5.318], [2.263, 7.018, 6.863], [7.442, 5.882, 12.505], [7.623, 0.686, 11.822], [3.558, 6.309, 10.782], [3.798, 2.827, 8.108], [10.419, 5.594, 7.358], [8.931, 3.667, 5.827], [3.517, 6.931, 5.86], [7.216, 6.634, 13.948], [4.925, 1.407, 10.013], [3.622, 2.232, 9.611], [8.496, 2.015, 12.212], [2.389, 1.162, 9.866], [2.628, 7.058, 8.443], [5.298, 7.05, 7.683], [6.586, 6.3, 8.276], [5.93, 3.067, 14.175], [7.691, 7.498, 8.341], [1.956, 4.943, 12.352], [1.378, 5.684, 6.679], [5.031, 4.431, 14.066], [6.216, 1.463, 14.263], [9.286, 2.357, 9.783], [0.582, 10.232, 11.053], [4.754, 1.205, 6.166], [3.985, 2.627, 6.503], [6.32, 0.781, 12.788], [10.124, 8.068, 12.541], [5.816, 10.239, 8.137], [1.142, 0.468, 5.948], [8.835, 6.282, 10.416], [9.658, 3.0, 8.388], [4.527, 4.542, 12.548], [2.437, 2.69, 5.955], [7.544, 0.995, 15.078], [10.167, 6.987, 8.135], [7.437, 5.563, 10.925], [3.298, 3.54, 10.532], [7.288, 0.589, 10.272], [7.506, 3.908, 5.041], [5.458, 9.256, 10.614], [5.799, 10.504, 9.763], [3.308, 9.922, 7.258], [9.976, 4.086, 11.621], [5.055, 7.336, 6.096], [1.698, 10.192, 9.829], [9.046, 7.404, 9.204], [6.309, 5.93, 9.841], [8.71, 10.028, 12.259], [9.309, 8.777, 9.966], [3.313, 4.852, 11.501], [1.452, 8.335, 6.355], [1.031, 9.946, 8.355], [2.482, 7.307, 10.017], [2.653, 8.932, 10.246], [5.306, 8.948, 5.873], [1.048, 6.906, 10.604], [7.484, 3.966, 10.786], [5.923, 6.235, 5.231], [10.247, 4.506, 8.54], [1.723, 9.815, 6.933], [6.281, 4.722, 5.802], [6.855, 5.044, 7.291], [4.933, 3.802, 5.874], [8.547, 2.899, 7.21], [9.44, 5.187, 6.137], [0.447, 2.175, 7.803], [0.943, 2.064, 6.234], [4.836, 10.209, 6.831], [9.868, 9.198, 11.408], [8.819, 3.14, 11.111], [-0.036, 0.923, 17.959], [1.598, 7.684, 16.414], [0.19, 6.444, 23.685], [0.185, 8.886, 23.746], [8.94, 2.498, 23.324], [1.936, 6.493, 21.726], [3.686, 6.443, 23.683], [1.937, 1.246, 21.742], [1.936, 7.739, 23.315], [4.55, 1.567, 19.306], [8.048, 6.259, 15.297], [8.936, 9.218, 21.933], [6.507, 7.662, 19.039], [5.439, 2.498, 23.324], [5.272, 10.499, 18.17], [1.597, 10.404, 18.732], [8.969, 8.094, 18.514], [2.313, 6.584, 19.555], [5.434, 6.497, 21.725], [4.019, 4.536, 15.305], [0.189, 5.08, 22.208], [1.937, 3.964, 21.927], [7.188, 8.886, 23.748], [0.188, 3.642, 23.743], [7.135, 10.275, 20.151], [8.937, 7.742, 23.316], [8.107, 8.943, 16.17], [0.142, 8.132, 15.226], [8.625, 5.511, 17.71], [3.637, 5.044, 20.065], [2.779, 1.639, 18.55], [8.808, 0.784, 19.359], [3.687, 10.332, 22.224], [-0.296, 5.458, 14.026], [8.94, 6.494, 21.729], [9.946, 7.806, 20.046], [7.188, 10.334, 22.226], [5.439, 3.968, 21.929], [7.188, 1.2, 23.701], [1.938, 2.496, 23.324], [0.187, 10.332, 22.225], [8.941, 3.964, 21.925], [7.191, 5.08, 22.206], [0.191, 1.199, 23.701], [3.685, 8.884, 23.744], [7.468, 3.894, 18.23], [3.688, 1.198, 23.7], [3.68, 10.291, 20.135], [1.269, 8.253, 19.143], [5.747, 5.939, 14.346], [2.063, 9.598, 17.076], [5.438, 9.222, 21.937], [7.191, 3.643, 23.739], [5.438, 1.25, 21.742], [5.436, 7.74, 23.315], [0.67, 5.932, 16.84], [5.396, 9.139, 19.711], [10.043, 0.361, 14.806], [3.687, 5.08, 22.208], [1.936, 9.219, 21.933], [7.009, 5.017, 20.065], [8.938, 1.245, 21.743], [8.69, 2.714, 19.267], [7.186, 6.446, 23.679], [0.34, 5.958, 20.004], [4.471, 6.412, 16.166], [5.676, 2.92, 18.535], [3.09, 7.41, 15.18], [3.687, 3.641, 23.74], [9.338, 1.567, 16.223], [5.388, 5.978, 19.497], [7.613, 7.192, 17.252], [4.429, 8.75, 12.871], [2.78, 1.969, 15.82], [0.178, 5.878, 12.175], [8.194, 3.307, 16.444], [0.854, 3.593, 18.703], [0.946, 2.121, 12.844], [0.155, 3.042, 15.857], [9.77, 4.909, 15.876], [4.036, 7.652, 19.895], [5.13, 0.615, 15.138], [7.293, 8.2, 13.734], [9.196, 9.092, 14.398], [-0.069, 10.085, 20.128], [5.731, 8.073, 16.47], [6.442, 10.126, 16.446], [7.857, 0.651, 17.605], [3.156, 6.492, 17.688], [5.944, 5.586, 17.563]]}, "run_times": ["melt and quench of 2 cells with the learned potential PET-MAD, 64 runs (162 atoms): 2,123 to 4,220 s each on 4 vCPUs (AMD EPYC, Intel Xeon).", "r²SCAN relaxation, 127 runs (162 atoms): 100 to 1,238 s each on 16 vCPUs (AMD EPYC, Intel Xeon).", "HSE06 single point, 4 runs (162 atoms): 411 to 592 s each on 16 vCPUs (AMD EPYC)."]}